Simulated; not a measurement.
{"series": "O going under C49-TiSi₂(021)", "what_changes": "the coverage", "about": "These values are gathered from the members' own records, and the series may have further members that aren't given here. A pair of members is compared in the methods that have both. The methods disagree on it if two put it in opposite orders, each by more than any stated margin, and it's otherwise too close to tell if one is within that margin. Signs are counted likewise. A percentage is null where the mean size is within the margin. Agreement between methods doesn't show that they're right.", "quantities": [{"quantity": "the shallow state's energy over that on the face, in eV", "methods_and_checks": ["Plane-wave PAW DFT in VASP 6.6.1, with its usual datasets at 450 eV. rev-vdW-DF2 made the structures, from the proposals of the learned potential PET-MAD. RPBE, BEEF-vdW and r²SCAN+rVV10 are single points on those, with all lengths scaled to each one's own lattice. The face is an ideal one, in a small cell with no other defect, and energies are electronic unless they say otherwise. The shallow zone is the first 2 to 3 Å under the face, and the deep one the next as many. The values are for one atom going under, while any others stay on the face. Our check against measurements, mostly quoted ones, had only lone atoms in pure metals, with no halogen and only two on a lattice site. It added the interstitials' zero-point energies. For the deepest H's energy against the enthalpy of solution in the bulk, in 14 cases (H), rev-vdW-DF2 was off by a mean 0.11 eV (24% of their mean size), and by 21% in the changes between them, which met our mark. The first figure is 42% in RPBE, 52% in BEEF-vdW and 23% in r²SCAN+rVV10. For the face's state against the deepest, beside the enthalpy of segregation, in 15 cases (C, S, Si and H), rev-vdW-DF2 was off by a mean 0.29 eV (23% of their mean size), and by 56% in the changes between them, which missed our mark. The first figure is 25% in RPBE, 25% in BEEF-vdW and 30% in r²SCAN+rVV10. Those on a lattice site were off by 0.70 eV (50%) and 0.75 eV (79%), against measurements that we had marked beforehand as weak. For the barriers against measured ones, most of which are of diffusion in the bulk and were set beside the inner hop's, in 15 cases (C, H, N and O), rev-vdW-DF2 was off by a mean 0.24 eV (18% of their mean size), and by 34% in the changes between them, which missed our mark. The first figure is 17% in RPBE, 19% in BEEF-vdW and 19% in r²SCAN+rVV10."], "members": [{"member": "1.2 on each nm²", "note": "The shallow state isn't the lowest that was found. A structure with one of the film's atoms moved by over 1.5 Å lies 0.15 eV lower, in rev-vdW-DF2 on the structures' mesh, and such structures weren't sought for themselves.", "rev-vdW-DF2": 2.22, "RPBE": 2.38, "BEEF-vdW": 2.41, "r²SCAN+rVV10": 2.28}, {"member": "4.9 on each nm²", "rev-vdW-DF2": 1.93, "RPBE": 1.97, "BEEF-vdW": 2.01, "r²SCAN+rVV10": 2.06}, {"member": "9.8 on each nm²", "note": "The layer has rebuilt the face, with one of the film's atoms 1.5 Å off its clean site. The film's sites are counted from that form, and other such forms may be lower. The shallow state has a whole plane of the film shifted sideways by 0.3 Å, so its energy may depend on the slab's size. The shallow state isn't the lowest that was found. A structure with a further guest on another site lies 1.01 eV lower, in rev-vdW-DF2 on the structures' mesh, and such structures weren't sought for themselves. The deep state has a whole plane of the film shifted sideways by 0.3 Å, so its energy may depend on the slab's size. The top before the deep state has a whole plane of the film shifted sideways by 0.3 Å, so its energy may depend on the slab's size.", "rev-vdW-DF2": 0.64, "RPBE": 0.79, "BEEF-vdW": 0.66, "r²SCAN+rVV10": 0.58}], "agreement": {"margin": 0.05, "all methods": {"on_each_member's_sign": {"agree": 3, "disagree": 0}, "on_each_pair's_order": {"agree": 3, "disagree": 0}}, "RPBE against rev-vdW-DF2": {"on_each_member's_sign": {"agree": 3, "disagree": 0}, "on_each_pair's_order": {"agree": 3, "disagree": 0}, "mean_difference": 0.117, "mean_absolute_difference_as_percent_of_the_mean_size": 7.3, "mean_absolute_difference_in_changes_between_members_as_percent_of_their_mean_size": 7.6}, "BEEF-vdW against rev-vdW-DF2": {"on_each_member's_sign": {"agree": 3, "disagree": 0}, "on_each_pair's_order": {"agree": 3, "disagree": 0}, "mean_difference": 0.0967, "mean_absolute_difference_as_percent_of_the_mean_size": 6.1, "mean_absolute_difference_in_changes_between_members_as_percent_of_their_mean_size": 10.8}, "r²SCAN+rVV10 against rev-vdW-DF2": {"on_each_member's_sign": {"agree": 3, "disagree": 0}, "on_each_pair's_order": {"agree": 3, "disagree": 0}, "mean_difference": 0.0433, "mean_absolute_difference_as_percent_of_the_mean_size": 5.2, "mean_absolute_difference_in_changes_between_members_as_percent_of_their_mean_size": 12.0}}}, {"quantity": "the deep state's energy over that on the face, in eV", "methods_and_checks": ["Plane-wave PAW DFT in VASP 6.6.1, with its usual datasets at 450 eV. rev-vdW-DF2 made the structures, from the proposals of the learned potential PET-MAD. RPBE, BEEF-vdW and r²SCAN+rVV10 are single points on those, with all lengths scaled to each one's own lattice. The face is an ideal one, in a small cell with no other defect, and energies are electronic unless they say otherwise. The shallow zone is the first 2 to 3 Å under the face, and the deep one the next as many. The values are for one atom going under, while any others stay on the face. Our check against measurements, mostly quoted ones, had only lone atoms in pure metals, with no halogen and only two on a lattice site. It added the interstitials' zero-point energies. For the deepest H's energy against the enthalpy of solution in the bulk, in 14 cases (H), rev-vdW-DF2 was off by a mean 0.11 eV (24% of their mean size), and by 21% in the changes between them, which met our mark. The first figure is 42% in RPBE, 52% in BEEF-vdW and 23% in r²SCAN+rVV10. For the face's state against the deepest, beside the enthalpy of segregation, in 15 cases (C, S, Si and H), rev-vdW-DF2 was off by a mean 0.29 eV (23% of their mean size), and by 56% in the changes between them, which missed our mark. The first figure is 25% in RPBE, 25% in BEEF-vdW and 30% in r²SCAN+rVV10. Those on a lattice site were off by 0.70 eV (50%) and 0.75 eV (79%), against measurements that we had marked beforehand as weak. For the barriers against measured ones, most of which are of diffusion in the bulk and were set beside the inner hop's, in 15 cases (C, H, N and O), rev-vdW-DF2 was off by a mean 0.24 eV (18% of their mean size), and by 34% in the changes between them, which missed our mark. The first figure is 17% in RPBE, 19% in BEEF-vdW and 19% in r²SCAN+rVV10."], "members": [{"member": "1.2 on each nm²", "note": "The shallow state isn't the lowest that was found. A structure with one of the film's atoms moved by over 1.5 Å lies 0.15 eV lower, in rev-vdW-DF2 on the structures' mesh, and such structures weren't sought for themselves.", "rev-vdW-DF2": 2.85, "RPBE": 3.0, "BEEF-vdW": 3.07, "r²SCAN+rVV10": 3.0}, {"member": "4.9 on each nm²", "rev-vdW-DF2": 3.01, "RPBE": 3.16, "BEEF-vdW": 3.25, "r²SCAN+rVV10": 3.35}, {"member": "9.8 on each nm²", "note": "The layer has rebuilt the face, with one of the film's atoms 1.5 Å off its clean site. The film's sites are counted from that form, and other such forms may be lower. The shallow state has a whole plane of the film shifted sideways by 0.3 Å, so its energy may depend on the slab's size. The shallow state isn't the lowest that was found. A structure with a further guest on another site lies 1.01 eV lower, in rev-vdW-DF2 on the structures' mesh, and such structures weren't sought for themselves. The deep state has a whole plane of the film shifted sideways by 0.3 Å, so its energy may depend on the slab's size. The top before the deep state has a whole plane of the film shifted sideways by 0.3 Å, so its energy may depend on the slab's size.", "rev-vdW-DF2": 2.26, "RPBE": 2.36, "BEEF-vdW": 2.36, "r²SCAN+rVV10": 2.34}], "agreement": {"margin": 0.05, "all methods": {"on_each_member's_sign": {"agree": 3, "disagree": 0}, "on_each_pair's_order": {"agree": 3, "disagree": 0}}, "RPBE against rev-vdW-DF2": {"on_each_member's_sign": {"agree": 3, "disagree": 0}, "on_each_pair's_order": {"agree": 3, "disagree": 0}, "mean_difference": 0.133, "mean_absolute_difference_as_percent_of_the_mean_size": 4.9, "mean_absolute_difference_in_changes_between_members_as_percent_of_their_mean_size": 6.7}, "BEEF-vdW against rev-vdW-DF2": {"on_each_member's_sign": {"agree": 3, "disagree": 0}, "on_each_pair's_order": {"agree": 3, "disagree": 0}, "mean_difference": 0.187, "mean_absolute_difference_as_percent_of_the_mean_size": 6.9, "mean_absolute_difference_in_changes_between_members_as_percent_of_their_mean_size": 18.7}, "r²SCAN+rVV10 against rev-vdW-DF2": {"on_each_member's_sign": {"agree": 3, "disagree": 0}, "on_each_pair's_order": {"agree": 3, "disagree": 0}, "mean_difference": 0.19, "mean_absolute_difference_as_percent_of_the_mean_size": 7.0, "mean_absolute_difference_in_changes_between_members_as_percent_of_their_mean_size": 34.7}}}, {"quantity": "the barrier from the face to the shallow state, in eV", "methods_and_checks": ["Plane-wave PAW DFT in VASP 6.6.1, with its usual datasets at 450 eV. rev-vdW-DF2 made the structures, from the proposals of the learned potential PET-MAD. RPBE, BEEF-vdW and r²SCAN+rVV10 are single points on those, with all lengths scaled to each one's own lattice. The face is an ideal one, in a small cell with no other defect, and energies are electronic unless they say otherwise. The shallow zone is the first 2 to 3 Å under the face, and the deep one the next as many. The values are for one atom going under, while any others stay on the face. Our check against measurements, mostly quoted ones, had only lone atoms in pure metals, with no halogen and only two on a lattice site. It added the interstitials' zero-point energies. For the deepest H's energy against the enthalpy of solution in the bulk, in 14 cases (H), rev-vdW-DF2 was off by a mean 0.11 eV (24% of their mean size), and by 21% in the changes between them, which met our mark. The first figure is 42% in RPBE, 52% in BEEF-vdW and 23% in r²SCAN+rVV10. For the face's state against the deepest, beside the enthalpy of segregation, in 15 cases (C, S, Si and H), rev-vdW-DF2 was off by a mean 0.29 eV (23% of their mean size), and by 56% in the changes between them, which missed our mark. The first figure is 25% in RPBE, 25% in BEEF-vdW and 30% in r²SCAN+rVV10. Those on a lattice site were off by 0.70 eV (50%) and 0.75 eV (79%), against measurements that we had marked beforehand as weak. For the barriers against measured ones, most of which are of diffusion in the bulk and were set beside the inner hop's, in 15 cases (C, H, N and O), rev-vdW-DF2 was off by a mean 0.24 eV (18% of their mean size), and by 34% in the changes between them, which missed our mark. The first figure is 17% in RPBE, 19% in BEEF-vdW and 19% in r²SCAN+rVV10."], "members": [{"member": "1.2 on each nm²", "note": "The shallow state isn't the lowest that was found. A structure with one of the film's atoms moved by over 1.5 Å lies 0.15 eV lower, in rev-vdW-DF2 on the structures' mesh, and such structures weren't sought for themselves.", "rev-vdW-DF2": 2.68, "RPBE": 2.68, "BEEF-vdW": 2.72, "r²SCAN+rVV10": 2.67}, {"member": "4.9 on each nm²", "rev-vdW-DF2": 2.16, "RPBE": 2.15, "BEEF-vdW": 2.21, "r²SCAN+rVV10": 2.35}], "agreement": {"margin": 0.05, "all methods": {"on_each_member's_sign": {"agree": 2, "disagree": 0}, "on_each_pair's_order": {"agree": 1, "disagree": 0}}, "RPBE against rev-vdW-DF2": {"on_each_member's_sign": {"agree": 2, "disagree": 0}, "on_each_pair's_order": {"agree": 1, "disagree": 0}, "mean_difference": -0.005, "mean_absolute_difference_as_percent_of_the_mean_size": 0.2, "mean_absolute_difference_in_changes_between_members_as_percent_of_their_mean_size": 1.9}, "BEEF-vdW against rev-vdW-DF2": {"on_each_member's_sign": {"agree": 2, "disagree": 0}, "on_each_pair's_order": {"agree": 1, "disagree": 0}, "mean_difference": 0.045, "mean_absolute_difference_as_percent_of_the_mean_size": 1.9, "mean_absolute_difference_in_changes_between_members_as_percent_of_their_mean_size": 1.9}, "r²SCAN+rVV10 against rev-vdW-DF2": {"on_each_member's_sign": {"agree": 2, "disagree": 0}, "on_each_pair's_order": {"agree": 1, "disagree": 0}, "mean_difference": 0.09, "mean_absolute_difference_as_percent_of_the_mean_size": 4.1, "mean_absolute_difference_in_changes_between_members_as_percent_of_their_mean_size": 38.5}}}, {"quantity": "the barrier from the shallow state to the deep state, in eV", "methods_and_checks": ["Plane-wave PAW DFT in VASP 6.6.1, with its usual datasets at 450 eV. rev-vdW-DF2 made the structures, from the proposals of the learned potential PET-MAD. RPBE, BEEF-vdW and r²SCAN+rVV10 are single points on those, with all lengths scaled to each one's own lattice. The face is an ideal one, in a small cell with no other defect, and energies are electronic unless they say otherwise. The shallow zone is the first 2 to 3 Å under the face, and the deep one the next as many. The values are for one atom going under, while any others stay on the face. Our check against measurements, mostly quoted ones, had only lone atoms in pure metals, with no halogen and only two on a lattice site. It added the interstitials' zero-point energies. For the deepest H's energy against the enthalpy of solution in the bulk, in 14 cases (H), rev-vdW-DF2 was off by a mean 0.11 eV (24% of their mean size), and by 21% in the changes between them, which met our mark. The first figure is 42% in RPBE, 52% in BEEF-vdW and 23% in r²SCAN+rVV10. For the face's state against the deepest, beside the enthalpy of segregation, in 15 cases (C, S, Si and H), rev-vdW-DF2 was off by a mean 0.29 eV (23% of their mean size), and by 56% in the changes between them, which missed our mark. The first figure is 25% in RPBE, 25% in BEEF-vdW and 30% in r²SCAN+rVV10. Those on a lattice site were off by 0.70 eV (50%) and 0.75 eV (79%), against measurements that we had marked beforehand as weak. For the barriers against measured ones, most of which are of diffusion in the bulk and were set beside the inner hop's, in 15 cases (C, H, N and O), rev-vdW-DF2 was off by a mean 0.24 eV (18% of their mean size), and by 34% in the changes between them, which missed our mark. The first figure is 17% in RPBE, 19% in BEEF-vdW and 19% in r²SCAN+rVV10."], "members": [{"member": "1.2 on each nm²", "note": "The shallow state isn't the lowest that was found. A structure with one of the film's atoms moved by over 1.5 Å lies 0.15 eV lower, in rev-vdW-DF2 on the structures' mesh, and such structures weren't sought for themselves.", "rev-vdW-DF2": 1.06, "RPBE": 1.0, "BEEF-vdW": 1.07, "r²SCAN+rVV10": 1.17}, {"member": "4.9 on each nm²", "rev-vdW-DF2": 1.71, "RPBE": 1.77, "BEEF-vdW": 1.83, "r²SCAN+rVV10": 1.93}, {"member": "9.8 on each nm²", "note": "The layer has rebuilt the face, with one of the film's atoms 1.5 Å off its clean site. The film's sites are counted from that form, and other such forms may be lower. The shallow state has a whole plane of the film shifted sideways by 0.3 Å, so its energy may depend on the slab's size. The shallow state isn't the lowest that was found. A structure with a further guest on another site lies 1.01 eV lower, in rev-vdW-DF2 on the structures' mesh, and such structures weren't sought for themselves. The deep state has a whole plane of the film shifted sideways by 0.3 Å, so its energy may depend on the slab's size. The top before the deep state has a whole plane of the film shifted sideways by 0.3 Å, so its energy may depend on the slab's size.", "rev-vdW-DF2": 1.64, "RPBE": 1.62, "BEEF-vdW": 1.76, "r²SCAN+rVV10": 1.83}], "agreement": {"margin": 0.05, "all methods": {"on_each_member's_sign": {"agree": 3, "disagree": 0}, "on_each_pair's_order": {"agree": 3, "disagree": 0}}, "RPBE against rev-vdW-DF2": {"on_each_member's_sign": {"agree": 3, "disagree": 0}, "on_each_pair's_order": {"agree": 3, "disagree": 0}, "mean_difference": -0.00667, "mean_absolute_difference_as_percent_of_the_mean_size": 3.2, "mean_absolute_difference_in_changes_between_members_as_percent_of_their_mean_size": 18.5}, "BEEF-vdW against rev-vdW-DF2": {"on_each_member's_sign": {"agree": 3, "disagree": 0}, "on_each_pair's_order": {"agree": 3, "disagree": 0}, "mean_difference": 0.0833, "mean_absolute_difference_as_percent_of_the_mean_size": 5.7, "mean_absolute_difference_in_changes_between_members_as_percent_of_their_mean_size": 16.9}, "r²SCAN+rVV10 against rev-vdW-DF2": {"on_each_member's_sign": {"agree": 3, "disagree": 0}, "on_each_pair's_order": {"agree": 3, "disagree": 0}, "mean_difference": 0.173, "mean_absolute_difference_as_percent_of_the_mean_size": 11.8, "mean_absolute_difference_in_changes_between_members_as_percent_of_their_mean_size": 16.9}}}]}